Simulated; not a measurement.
{"formula": "Mn3Sb(PO4)4", "space_group": "Cm", "property": "relaxed structure and formation energy", "method": {"name": "r²SCAN+U (U = 1.7 eV on Mn)", "program": "dft", "known_error": "On oxides and halides with a U in our tests, it missed measured formation enthalpies by 0.03 eV per atom and volumes by 1% on average. Its competing phases and elements may have used any of our builds. Put on one zero, their energies agreed within 0.13 meV per atom in nine of ten, but about one magnetic run in fifty ended in another state."}, "notes": ["A learned potential took the relaxation's first steps, and DFT finished it. No distortion of lower symmetry was looked for, except any that an order of spins or orbitals brings, so the crystal may be unstable against one.", "The hull is built from a list of measured and predicted phases of these elements, in the same method. Most of those were relaxed by a learned potential and then loosely by DFT, which in a few left the potential's cell as it was.", "The energies of the metals with a U, and of O₂, F₂ and Cl₂, each have a shift that is fitted to measured formation enthalpies.", "A label such as Mn1 counts that element's sites, in the structure's order.", "The formation energy is relative to Mn's fitted energy, rhombohedral Sb, black P (measured enthalpies usually start from red P or else from white P, which lies higher) and O₂'s fitted energy.", "r²SCAN+U can choose the wrong magnetic order, or give one to a crystal that really has none."], "caution": "Some of these results are doubtful; see the notes after them.", "values": {"formation_energy_eV_per_atom": -2.239, "energy_above_hull_meV_per_atom": 69, "band_gap_eV": 0.0, "states_at_fermi_level_per_eV_per_atom": 0.12, "unenhanced_sommerfeld_coefficient_mJ_per_K2_per_mol_of_atoms": 0.29, "density_g_per_cm3": 3.79, "volume_Å3_per_atom": 12.17, "magnetic_order": "antiferromagnetic", "kind_of_order_is_decided_in_this_method": false, "net_moment_μB_per_formula_unit": 0.0, "dimensions_of_bonding": 3, "is_polar": true, "nearest_neighbours_Å": {"P–O": 1.5, "Mn–O": 1.87, "Sb–O": 1.95}, "neighbours": {"Mn1 and Mn2": "6 O (4 at 1.89 to 2.07 and 2 at 2.33 to 2.45 Å)", "Mn3": "6 O (5 at 1.96 to 2.21 and 1 at 2.66 Å)", "Mn4": "6 O (4 at 1.87 to 2.05 and 2 at 2.31 to 2.32 Å)", "Sb1": "6 O at 1.95 to 2.06 Å [SbO₆ octahedron, angles 69 to 105°]", "Sb2": "6 O (1 at 2.10, 3 at 2.28 and 2 at 2.36 Å)", "P1, P2, P3, P4, P5 and P6": "4 O at 1.50 to 1.61 Å", "O1, O4, O5, O8, O9, O13, O14 and O19": "1 P at 1.50 to 1.54 Å and 1 Mn at 1.87 to 2.01 Å (P–O–Mn 123 to 141°)", "O2, O3 and O6": "1 P at 1.53 to 1.59 Å and 1 Sb at 1.97 to 2.10 Å (P–O–Sb 125 to 144°)", "O7": "1 P at 1.50 Å and 1 Sb at 2.28 Å (P–O–Sb 130°)", "O10 and O17": "1 P at 1.54 to 1.56 Å, 1 Mn at 2.11 to 2.15 Å and 1 Sb at 2.28 to 2.36 Å", "O11": "1 P at 1.55 Å and 2 Mn at 2.07 and 2.31 Å", "O12, O15 and O16": "1 P at 1.54 to 1.56 Å and 2 Mn (1 at 1.98 to 2.05 and 1 at 2.32 to 2.45 Å)", "O18": "1 P at 1.61 Å, 1 Sb at 1.95 Å (P–O–Sb 127°) and 1 Mn at 2.66 Å", "O20": "1 P at 1.61 Å, 1 Sb at 2.06 Å and 1 Mn at 2.21 Å"}, "shortest_distances_of_other_pairs_Å": {"Mn–Sb": 3.85, "Mn–Mn": 3.9}, "lowest_mixture_of_other_formulas": [{"formula": "Mn2P2O7", "space_group": "C2/m", "share_of_atoms": 0.458, "formation_energy_eV_per_atom": -2.459}, {"formula": "SbO(PO4)", "space_group": "C2/c", "share_of_atoms": 0.292, "formation_energy_eV_per_atom": -2.045, "structure_is_from": "the Materials Project"}, {"formula": "MnPO4", "space_group": "P2_1/c", "share_of_atoms": 0.25, "formation_energy_eV_per_atom": -2.34, "structure_is_by_analogy": true}], "energy_above_that_mixture_meV_per_atom": 69}, "structure": {"cell": {"a": 9.763, "b": 12.177, "c": 10.83, "beta": 114.83}, "sites": [["Mn", "2a", 0, 0, 0], ["Mn", "2a", 0.4829, 0, 0.9947], ["Mn", "4b", 0.1204, 0.2491, 0.4314], ["Mn", "4b", 0.2017, 0.2516, 0.9277], ["Sb", "2a", 0.4245, 0, 0.5014], ["Sb", "2a", 0.9049, 0, 0.5063], ["P", "2a", 0.0492, 0, 0.3148], ["P", "2a", 0.1646, 0, 0.8143], ["P", "2a", 0.5258, 0, 0.2942], ["P", "2a", 0.6646, 0, 0.8145], ["P", "4b", 0.0498, 0.2487, 0.1097], ["P", "4b", 0.4557, 0.2382, 0.6314], ["O", "2a", 0.016, 0, 0.8321], ["O", "2a", 0.1256, 0, 0.6616], ["O", "2a", 0.2206, 0, 0.3504], ["O", "2a", 0.4167, 0, 0.1469], ["O", "2a", 0.5173, 0, 0.8297], ["O", "2a", 0.6245, 0, 0.6559], ["O", "2a", 0.6864, 0, 0.3123], ["O", "2a", 0.965, 0, 0.1619], ["O", "4b", 0.0034, 0.2537, 0.7839], ["O", "4b", 0.0053, 0.0974, 0.3841], ["O", "4b", 0.0894, 0.3489, 0.0432], ["O", "4b", 0.0873, 0.1491, 0.0386], ["O", "4b", 0.0926, 0.2582, 0.6015], ["O", "4b", 0.1463, 0.2457, 0.2617], ["O", "4b", 0.2642, 0.3995, 0.8792], ["O", "4b", 0.2626, 0.101, 0.8833], ["O", "4b", 0.336, 0.3235, 0.5502], ["O", "4b", 0.3615, 0.1272, 0.5739], ["O", "4b", 0.3826, 0.2517, 0.0853], ["O", "4b", 0.4919, 0.0957, 0.3803]], "relaxed_in": "r²SCAN+U (U = 1.7 eV on Mn)", "before_relaxation": {"source": "a calculated one from the Materials Project", "space_group": "Cm", "cell": {"a": 10.086, "b": 12.311, "c": 11.095, "beta": 115.06}, "sites": [["Mn", "2a", 0, 0, 0], ["Mn", "2a", 0.4808, 0, 0.9941], ["Mn", "4b", 0.1297, 0.2511, 0.4293], ["Mn", "4b", 0.1957, 0.2521, 0.9198], ["Sb", "2a", 0.4214, 0, 0.4946], ["Sb", "2a", 0.9137, 0, 0.4978], ["P", "2a", 0.0547, 0, 0.311], ["P", "2a", 0.1586, 0, 0.8164], ["P", "2a", 0.5294, 0, 0.2963], ["P", "2a", 0.6535, 0, 0.8132], ["P", "4b", 0.0375, 0.2499, 0.1011], ["P", "4b", 0.4579, 0.2405, 0.6233], ["O", "2a", 0.0138, 0, 0.8342], ["O", "2a", 0.1201, 0, 0.6663], ["O", "2a", 0.2217, 0, 0.3425], ["O", "2a", 0.4276, 0, 0.1481], ["O", "2a", 0.5106, 0, 0.8316], ["O", "2a", 0.6119, 0, 0.6573], ["O", "2a", 0.6881, 0, 0.321], ["O", "2a", 0.9693, 0, 0.1599], ["O", "4b", 0.0022, 0.2548, 0.774], ["O", "4b", 0.0133, 0.0975, 0.3786], ["O", "4b", 0.073, 0.3505, 0.0329], ["O", "4b", 0.0755, 0.1514, 0.0304], ["O", "4b", 0.0912, 0.2575, 0.5948], ["O", "4b", 0.1343, 0.25, 0.2495], ["O", "4b", 0.2521, 0.4001, 0.8761], ["O", "4b", 0.2558, 0.1001, 0.8851], ["O", "4b", 0.3422, 0.3288, 0.5478], ["O", "4b", 0.359, 0.1321, 0.5609], ["O", "4b", 0.3744, 0.2527, 0.0773], ["O", "4b", 0.4907, 0.0956, 0.3768]]}}, "notes_on_the_results": {"notes": ["The states at the Fermi level are averaged over about 0.1 eV. Its bands overlap so little that this average may be what gives it most of them, so they and the Sommerfeld coefficient are only rough.", "Through their 6 O, Mn1, Mn2 and Mn4 each share an edge with 1 P, and corners with 4 Mn (Mn–O–Mn 128 to 130°) and 4 P. Through its 6 O, Mn3 shares an edge with 1 P, and corners with 4 Sb and 4 P. Through its 6 O, each Sb shares an edge with 1 P, and corners with 4 Mn and 4 P. Through its 4 O, each P shares edges with 0 to 1 Mn and 0 to 1 Sb, and corners with 2 to 4 Mn and 0 to 2 Sb.", "No other structure of this formula was found to lie lower.", "The magnetic order is undecided, since the lowest states are too close to rank with confidence.", "Occupations of the d shells' natural orbitals, out of 1 for each spin, with U = 1.7 eV on Mn: Mn1, majority 1.00, 0.99 × 3, 0.48 and minority 0.21, 0.10, 0.07 × 2, 0.05; Mn2, majority 1.00 × 2, 0.99 × 2, 0.67 and minority 0.15, 0.08, 0.05 × 2, 0.03; Mn3, majority 1.00 × 3, 0.99, 0.85 and minority 0.13, 0.06, 0.04 × 2, 0.03; Mn4, majority 1.00, 0.99 × 3, 0.46 and minority 0.22, 0.10, 0.08, 0.06, 0.05.", "The electrons with a U may settle in several states, and this is the lowest that a search found in this cell.", "Any gap is under 0.05 eV, as the valence and conduction bands touch or nearly do.", "A further run with spin–orbit coupling didn't finish.", "The crystal comes out as a metal with its U, which suits insulators: a U favours moments, and an order of charges or orbitals that would open a gap can be missed.", "The calculation leaves out spin–orbit coupling, which would change its few states at the Fermi level."]}, "run_times": {"relaxation_and_ground_state": ["The learned potential PET-OMat, first guess at the structure, which DFT may not use (48 atoms): 21 s on 4 vCPUs (AMD EPYC).", "r²SCAN+U single point, 60 runs (spin-polarised): from 17 s (48 atoms, 18 k-points) to 11 min (96 atoms, 80 k-points) on 16 vCPUs, summing to 1.8 h.", "r²SCAN+U search for the lowest filling of the orbitals, 2 runs (spin-polarised, light settings): 69 s (96 atoms, 4 k-points) and 1.7 min (48 atoms, 9 k-points) on 16 vCPUs (Intel Xeon).", "r²SCAN+U relaxation, 8 runs (spin-polarised): from 3.2 min (48 atoms, 36 k-points, 12 steps) to 13 min (96 atoms, 40 k-points, 8 steps) on 16 vCPUs (Intel Xeon), summing to 67 min.", "r²SCAN+U single point with band energies, 2 runs (96 atoms, 80 k-points, spin-polarised): 14 min (bands at 45 k-points) and 17 min (bands at 77 k-points) on 16 vCPUs (Intel Xeon).", "r²SCAN+U single point with density of states (96 atoms, 18 k-points, 144-point k-mesh for the density of states, spin-polarised): 24 min on 16 vCPUs (Intel Xeon).", "r²SCAN+U+SOC single point with density of states, out of memory (96 atoms, 18 k-points, 144-point k-mesh for the density of states): 42 min on 32 vCPUs (Intel Xeon).", "Together these used 84 vCPU-hours."]}}